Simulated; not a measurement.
{"formula": "CaY2Cu3", "space_group": "P4/mmm", "property": "surface energy and work function", "of": {"face": "(1 0 3)", "termination": "Cu, with CaY2Cu at 0.14 Å beneath it as cut"}, "method": {"name": "r²SCAN on a slab", "program": "dft", "known_error": "In our r²SCAN tests, work functions were 0.2 eV too low on average and up to 0.7 (37 faces of 16 crystals), and five elements' mean surface energies within 21% of measurement; compounds' are untested."}, "notes": ["The surface stress is rough: in our test on one face of a metal, it went from 0.8 to 1.9 N/m with the mesh and the thickness.", "The slab is bare and stoichiometric. A learned potential (PET-OMat) chose its cut and starting positions, from which r²SCAN relaxed it. A reconstruction may have been missed, and no other thickness was tried."], "values": {"surface_energy_J_per_m2": 1.02, "work_function_eV": 3.13, "tensile_surface_stress_averaged_over_directions_N_per_m": 0.8, "outer_atoms_move_out_from_slab_middle_A": {"Cu": -0.33}}, "structure": {"cell": {"a": 3.485, "c": 10.494}, "sites": [["Ca", "1a", 0, 0, 0], ["Y", "2g", 0, 0, 0.335], ["Cu", "1d", 0.5, 0.5, 0.5], ["Cu", "2h", 0.5, 0.5, 0.186]], "relaxed_in": "r²SCAN", "starting_structure": "a calculated one from the Alexandria database", "slab": {"atoms": 30, "thickness_A": 12.3, "surface_cell": {"a": 3.48, "b": 14.81, "gamma": 90.0}}}, "ground_state": {"method": "r²SCAN", "program": "dft", "energy_above_hull_meV_per_atom": 51, "magnetic_order": "none"}, "notes_on_the_results": {"notes": ["The cut breaks 15.5 Y–Cu (2.92 to 3.01 Å), 9.7 Cu–Cu (3.29 to 3.48 Å), 7.7 Ca–Cu (3.14 Å), 5.8 Y–Y (3.46 to 3.48 Å), 3.9 Ca–Y (3.52 Å) and 1.9 Ca–Ca (3.48 Å) bonds per nm², for the two new faces together."]}, "run_times": {"this_property": ["The learned potential PET-OMat, first guess at the structure, which DFT may not use (6 atoms): 6 s on 4 vCPUs (AMD EPYC).", "The learned potential PET-OMat, screening and relaxations of candidate slabs, 3 runs (at most 112 atoms): from 32 s (1 face) to 3.8 min (14 faces) on 16 vCPUs, summing to 5.3 min.", "r²SCAN relaxation in a fixed cell, 4 runs (cell with vacuum): from 13 s (12 atoms, 64 k-points, 4 steps) to 2.0 min (48 atoms, 22 k-points, 6 steps) on 16 vCPUs (Intel Xeon), summing to 5.0 min.", "r²SCAN relaxation in a fixed cell (6 atoms, 121 k-points, cell with vacuum, 3 steps): 16 s on 4 vCPUs (Intel Xeon).", "r²SCAN single point, 5 runs: from 17 s (12 atoms, 847 k-points) to 1.8 min (48 atoms, 48 k-points, cell with vacuum) on 16 vCPUs (Intel Xeon), summing to 5.3 min.", "r²SCAN single point, 5 runs: from 14 s (6 atoms, 1,792 k-points) to 84 s (6 atoms, 1,728 k-points) on 4 vCPUs (Intel Xeon), summing to 3.7 min.", "Together these used 4.4 vCPU-hours.", "These runs were for 5 cuts of its faces together."]}}